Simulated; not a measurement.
{"formula": "ScPdZnAl", "space_group": "F-43m", "property": "Bader charges", "method": {"name": "r²SCAN, with Bader's analysis of the density", "program": "our DFT code", "known_error": "In our tests on over 100 crystals, our DFT code's and VASP's mean charges of an element differed by 0.01 e in the median, and by about 0.3 e at most, in perchlorates, where our DFT code's match a calculation with all the electrons."}, "notes": ["A Bader charge is not an oxidation state: in a salt it's usually smaller, and in an alloy it also counts how the atoms share the space.", "Our own script averages the atoms' charges, and gives any maximum of the density on a bond between two like atoms of a non-metal or metalloid to those atoms.", "Electrons between the atoms, as in an electride, count as an atom's unless the density has a maximum there."], "values": {"mean_charges_e": {"Sc": 1.52, "Pd": -1.78, "Zn": -0.68, "Al": 0.93}, "mean_basin_volumes_Å3": {"Sc": 10.5, "Pd": 23.9, "Zn": 17.8, "Al": 11.8}}, "structure": {"cell": {"a": 6.345}, "sites": [["Sc", "4a", 0, 0, 0], ["Pd", "4c", 0.25, 0.25, 0.25], ["Zn", "4d", 0.75, 0.75, 0.75], ["Al", "4b", 0.5, 0.5, 0.5]], "relaxed_in": "r²SCAN", "starting_structure": "a calculated one from the Alexandria database"}, "ground_state": {"method": "r²SCAN", "program": "our DFT code", "energy_above_hull_meV_per_atom": 30, "magnetic_order": "none"}, "run_times": {"this_property": ["Our DFT code, r²SCAN single point with Bader charges (4 atoms, 15×15×15 k-mesh): 14 s on 4 vCPUs (AMD EPYC)."]}}